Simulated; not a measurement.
{"formula": "Co6Ni5Rh", "space_group": "Cmmm", "property": "electric field gradients and quadrupole couplings", "method": {"name": "r²SCAN", "program": "our DFT code", "known_error": "In our tests on 74 crystals, none a known magnet or with a U, 83 quadrupole couplings lay typically 10% from the measured ones, but small ones can be far off, and in four salts with nearly degenerate d orbitals Fe's Mössbauer splittings were mostly 1.6 to 3 times too large."}, "notes": ["The gradients are for atoms at rest. Vzz is the tensor's principal value of largest size. A coupling is the size of eQVzz/h, for the isotope's tabulated quadrupole moment Q (Stone, IAEA, INDC(NDS)-0833, 2021). A site's number counts its element's sites in the structure's order.", "The gradients are those of the magnetic state, whose order, uneven filling of the orbitals or slight distortion can give a site a gradient or an asymmetry that the structure's symmetry forbids. Where it makes a site's atoms differ, the largest is given. An NQR line leaves out the hyperfine field of that order, which would split it.", "The remaining notes are on the crystal's structure and ground state.", "r²SCAN puts the magnetic metals Cr, Fe and Co too low in energy beside many of their compounds, so one that has been made can seem unstable, most of all where that element is among its competing phases.", "r²SCAN can give a metal moments that are too large, or that the real one lacks, and can choose the wrong order."], "caution": "Some of these results are doubtful; see the notes after them.", "structure": {"cell": {"a": 3.545, "b": 10.292, "c": 7.229}, "sites": [["Co", "4k", 0, 0, 0.2449], ["Co", "8n", 0, 0.3313, 0.2466], ["Ni", "2b", 0.5, 0, 0], ["Ni", "4i", 0, 0.1667, 0], ["Ni", "4j", 0, 0.1717, 0.5], ["Rh", "2c", 0.5, 0, 0.5]], "relaxed_in": "r²SCAN", "starting_structure": "a calculated one from the Alexandria database"}, "values": {"sites": {"Co1": {"Vzz_1e21_V_per_m2": -3.13, "asymmetry": 0.42, "Vzz_axis": "along c", "isotope": "59Co", "quadrupole_coupling_size_MHz": 31.8, "highest_NQR_line_MHz": 6.69}, "Co2": {"Vzz_1e21_V_per_m2": 2.65, "asymmetry": 0.6, "Vzz_axis": "at 48° to its shortest bond (to Co)", "isotope": "59Co", "quadrupole_coupling_size_MHz": 26.9, "highest_NQR_line_MHz": 5.54}, "Ni1": {"Vzz_1e21_V_per_m2": 0.73, "asymmetry": 0.76, "isotope": "61Ni", "quadrupole_coupling_size_MHz": 2.85, "highest_NQR_line_MHz": 1.56}, "Ni2": {"Vzz_1e21_V_per_m2": -1.63, "asymmetry": 0.04, "isotope": "61Ni", "quadrupole_coupling_size_MHz": 6.4, "highest_NQR_line_MHz": 3.2}, "Ni3": {"Vzz_1e21_V_per_m2": 1.37, "asymmetry": 0.57, "isotope": "61Ni", "quadrupole_coupling_size_MHz": 5.37, "highest_NQR_line_MHz": 2.83}, "Rh": {"Vzz_1e21_V_per_m2": null}}}, "ground_state": {"method": "r²SCAN", "program": "our DFT code", "energy_above_hull_meV_per_atom": 22, "magnetic_order": "ferromagnetic"}, "notes_on_the_results": {"notes": ["In 10²¹ V/m², Vzz comes out as −0.28 (asymmetry 0.27) at Rh. That isn't given as a value, since it changes much with the k-points.", "By Löwdin's projections, Co1's d orbitals hold 7.71 electrons, and dxy + dx²−y² − (dxz + dyz)/2 − dz² is −0.09, with z along the axis of Vzz; Co2's d orbitals hold 7.71 electrons, and dxy + dx²−y² − (dxz + dyz)/2 − dz² is +0.09, with z along the axis of Vzz. These counts move charge from anions to cations, so they compare only between sites with like neighbours, and to about 0.03 electron. A positive imbalance makes Vzz more positive, but uneven p orbitals, which aren't counted, often outweigh it.", "The gradient at Ni1, Ni2 and Ni3 is less sure than the known error says. In our repeats of gradients over 0.3 × 10²¹ V/m² that passed our other checks, our DFT code's and VASP's sizes differed by over a quarter at 17 of 48 sites of Ni and 12 of 44 of Ir, against 4% of all others.", "At Ni1, Ni2 and Ni3, a coarser mesh of k-points may change the gradient by up to a quarter, or by 0.04 × 10²¹ V/m² where it is small.", "The remaining notes are on the crystal's structure and ground state.", "The ground state leaves out spin–orbit coupling, which is strong on Rh, and can change or remove the moments, and with them the order and any gap."]}, "run_times": {"this_property": ["Our DFT code, r²SCAN single point with electric field gradients, 2 runs (12 atoms, spin-polarised): 58 s (750 k-points) and 2.6 min (1,500 k-points) on 16 vCPUs (AMD EPYC).", "Our DFT code, r²SCAN single point (12 atoms, 750 k-points, spin-polarised): 92 s on 16 vCPUs (AMD EPYC).", "Together these used 81 vCPU-minutes."]}}